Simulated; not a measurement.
{"material": "amorphous La₀.₇Ba₀.₃O₁.₁₆N₀.₁₃ on GaN", "family": "amorphous insulators on GaN and silicon carbide", "design": {"channel": "GaN", "host": "La", "guest": "Ba", "share": 0.3, "nitrogen": 0.1}, "what": "one cell of amorphous La₀.₇Ba₀.₃O₁.₁₆N₀.₁₃", "formula": "Ba12La28N6O45", "method": "Quenched from the melt with the learned potential PET-MAD, which also gave the vibrations, and relaxed with its cell in r²SCAN (our DFT code). The gap with vibrations is from one snapshot, so its difference from the gap at rest is noisy. A gap is at Γ. It passes over one filled level for every 20 anions, and up to as many empty ones that are spread over fewer than ten atoms. The optical permittivity is from r²SCAN in VASP.", "check_against_measurements": {"summary": "Barriers for holes were compared with 18 photoemission values from three groups, mostly of simple oxides on GaN. A change of insulator within one group's values was 0.63 eV off, against 1.03 eV for predicting no change, but among the metal oxides alone it was hardly better than predicting no change. Barriers for electrons failed the same check (1.6 eV off, no better than no change), and oxynitrides, the interface's own dipole and the other properties are unchecked.", "properties": {"barrier for holes": {"bar": "missed, with an error in a change of 0.63 eV, where 0.5 was allowed and predicting no change gives 1.03", "least_change_taken_as_resolved": "0.65 eV"}}, "failed": {"barrier for electrons": "an error in a change of 1.63 eV, against a bar of 0.50 and 1.60 for predicting no change"}}, "known_limit": "Against 12 measured cases on GaN and SiC, ten of this method's conduction edges were within about 0.8 eV, as often high as low. MgO's was about 3 eV too low, and that of an oxide of Al and Ti 1.5 eV too high. So a change in the barrier for electrons between insulators was no better than predicting none.", "caveats": ["By our own rule, a cell is partly crystallised if its cations' strongest Bragg peak is over half a perfect crystal's. Glassy ones have 0.15 to 0.4 of it, and some lie between.", "The hybrid's gaps of these glasses can miss those of real films by about 2 eV either way. Silica's is 9.9 eV against a measured 8.9 (Afanas'ev and Stesmans, 2000), and MgO's barriers on GaN are 2.3 eV for holes and 0.1 for electrons, against a measured 1.2 and 2.8 (Supardan and colleagues, 2019)."], "quench_ps": 13.8, "partly_crystallised": false, "density_g_cm3": 5.329, "optical_permittivity_zz": 4.079, "gap_ev": {"r2scan": 1.934, "hse06": 2.658, "dielectric_dependent_pbe0": 3.342, "dielectric_dependent_pbe0_with_vibrations": 3.376}, "cations": {"Ba": {"anions_around": 5.0, "median_bond_angstrom": 2.747}, "La": {"anions_around": 5.393, "median_bond_angstrom": 2.42}}, "largest_force_left_ev_angstrom": 0.02, "structure_from_learned_potential": {"lattice_angstrom": [[12.528, 0.0, 0.0], [0.0, 12.528, 0.0], [0.0, 0.0, 12.528]], "sites_fractional": [["Ba", 0.4506, 0.0208, 0.2121], ["La", 0.8233, 0.8174, 0.2397], ["La", 0.5498, 0.8898, 0.6556], ["Ba", 0.8688, 0.9477, 0.5771], ["La", 0.2949, 0.7507, 0.2139], ["Ba", 0.7099, 0.2664, 0.0535], ["La", 0.7311, 0.0173, 0.8318], ["La", 0.4904, 0.3145, 0.2441], ["O", 0.0008, 0.6494, 0.83], ["Ba", 0.2409, 0.2342, 0.0184], ["O", 0.0641, 0.1638, 0.3523], ["O", 0.3586, 0.8748, 0.6916], ["La", 0.6855, 0.5464, 0.2048], ["La", 0.2427, 0.51, 0.4616], ["N", 0.8208, 0.6681, 0.1236], ["O", 0.5096, 0.6848, 0.9242], ["O", 0.259, 0.6972, 0.8355], ["La", 0.753, 0.0723, 0.328], ["N", 0.3824, 0.1603, 0.6813], ["La", 0.7492, 0.3512, 0.408], ["La", 0.2449, 0.0446, 0.7225], ["O", 0.074, 0.4097, 0.8077], ["Ba", 0.0911, 0.7987, 0.7291], ["O", 0.6625, 0.2181, 0.2641], ["O", 0.3876, 0.597, 0.1442], ["La", 0.1481, 0.5522, 0.9019], ["La", 0.4889, 0.151, 0.5351], ["O", 0.3317, 0.4136, 0.3203], ["La", 0.0504, 0.9971, 0.28], ["La", 0.7926, 0.6757, 0.4915], ["O", 0.4761, 0.9639, 0.5011], ["Ba", 0.2573, 0.3391, 0.6985], ["O", 0.1457, 0.9711, 0.5708], ["La", 0.9305, 0.0225, 0.027], ["O", 0.2205, 0.7169, 0.5415], ["O", 0.8909, 0.3175, 0.6803], ["La", 0.9804, 0.2468, 0.8292], ["La", 0.1833, 0.9401, 0.0187], ["O", 0.9812, 0.8726, 0.1394], ["La", 0.0664, 0.7511, 0.4286], ["O", 0.6147, 0.2964, 0.5435], ["O", 0.6737, 0.1834, 0.8682], ["O", 0.9119, 0.9224, 0.3806], ["O", 0.1421, 0.608, 0.3161], ["O", 0.4345, 0.2014, 0.0958], ["O", 0.6471, 0.0534, 0.6577], ["N", 0.3553, 0.5027, 0.6096], ["O", 0.3015, 0.0104, 0.8985], ["O", 0.178, 0.8681, 0.3329], ["O", 0.7936, 0.9062, 0.9726], ["La", 0.4555, 0.5269, 0.9931], ["Ba", 0.4736, 0.134, 0.8773], ["O", 0.9493, 0.7386, 0.5772], ["La", 0.9671, 0.569, 0.2139], ["O", 0.9047, 0.2108, 0.9993], ["O", 0.4082, 0.1782, 0.3589], ["O", 0.6026, 0.438, 0.3363], ["La", 0.9498, 0.738, 0.9888], ["La", 0.3903, 0.8285, 0.8978], ["O", 0.3989, 0.8337, 0.3304], ["N", 0.081, 0.6057, 0.07], ["Ba", 0.0183, 0.1921, 0.5469], ["O", 0.1627, 0.3239, 0.1847], ["O", 0.5852, 0.4342, 0.0895], ["O", 0.7038, 0.8405, 0.537], ["O", 0.107, 0.0802, 0.105], ["O", 0.8747, 0.0917, 0.7406], ["O", 0.6487, 0.9262, 0.2571], ["O", 0.8147, 0.177, 0.477], ["O", 0.9139, 0.6868, 0.3466], ["O", 0.5594, 0.9288, 0.8575], ["Ba", 0.6311, 0.8077, 0.0318], ["La", 0.2291, 0.2541, 0.3566], ["O", 0.8323, 0.4288, 0.2433], ["O", 0.8755, 0.0757, 0.1996], ["N", 0.1648, 0.3475, 0.5036], ["La", 0.7376, 0.2238, 0.6631], ["La", 0.2955, 0.8913, 0.4898], ["Ba", 0.9516, 0.5079, 0.6755], ["La", 0.3553, 0.6717, 0.6706], ["Ba", 0.5457, 0.4979, 0.5285], ["N", 0.3461, 0.8654, 0.0818], ["O", 0.6841, 0.6886, 0.3315], ["O", 0.2879, 0.4405, 0.9927], ["O", 0.7736, 0.4997, 0.5261], ["Ba", 0.9722, 0.2637, 0.1915], ["O", 0.1423, 0.178, 0.7982], ["O", 0.0426, 0.8945, 0.9101], ["La", 0.5656, 0.814, 0.3989], ["La", 0.2306, 0.4928, 0.1716], ["O", 0.5085, 0.7191, 0.5655]]}, "structure_after_r2scan": {"lattice_angstrom": [[12.702, -0.023, 0.115], [-0.023, 12.622, -0.15], [0.115, -0.15, 12.327]], "sites_fractional": [["Ba", 0.451, 0.0205, 0.2167], ["La", 0.823, 0.8128, 0.2371], ["La", 0.5476, 0.8979, 0.6567], ["Ba", 0.8644, 0.9478, 0.5793], ["La", 0.2986, 0.7499, 0.2137], ["Ba", 0.7167, 0.2702, 0.0618], ["La", 0.7322, 0.0229, 0.8363], ["La", 0.4882, 0.3151, 0.2428], ["O", 0.0063, 0.6495, 0.8237], ["Ba", 0.2364, 0.2235, 0.0135], ["O", 0.0649, 0.1595, 0.3551], ["O", 0.3569, 0.879, 0.6905], ["La", 0.6848, 0.5439, 0.2041], ["La", 0.2471, 0.5068, 0.4612], ["N", 0.8222, 0.6623, 0.1181], ["O", 0.5083, 0.6845, 0.9166], ["O", 0.2569, 0.7085, 0.8399], ["La", 0.75, 0.0703, 0.3292], ["N", 0.381, 0.1623, 0.6875], ["La", 0.7443, 0.3504, 0.4064], ["La", 0.2439, 0.048, 0.7285], ["O", 0.074, 0.4129, 0.8034], ["Ba", 0.0957, 0.8027, 0.7249], ["O", 0.6589, 0.2159, 0.2686], ["O", 0.3843, 0.594, 0.1408], ["La", 0.1516, 0.5561, 0.8958], ["La", 0.4859, 0.1585, 0.5354], ["O", 0.3287, 0.4096, 0.3123], ["La", 0.0457, 0.9927, 0.2836], ["La", 0.7969, 0.6768, 0.4923], ["O", 0.4813, 0.9711, 0.4982], ["Ba", 0.2591, 0.3421, 0.7049], ["O", 0.1534, 0.9714, 0.5727], ["La", 0.9335, 0.0208, 0.0237], ["O", 0.2217, 0.7135, 0.5416], ["O", 0.8863, 0.3235, 0.6859], ["La", 0.9787, 0.2529, 0.8305], ["La", 0.1827, 0.9291, 0.0249], ["O", 0.9817, 0.87, 0.1385], ["La", 0.072, 0.7437, 0.4249], ["O", 0.6142, 0.3004, 0.5492], ["O", 0.6731, 0.1854, 0.8774], ["O", 0.8998, 0.9288, 0.3796], ["O", 0.1416, 0.5988, 0.3157], ["O", 0.4313, 0.1968, 0.098], ["O", 0.6523, 0.0543, 0.6622], ["N", 0.357, 0.5042, 0.6108], ["O", 0.2945, 0.0142, 0.9077], ["O", 0.178, 0.8662, 0.3309], ["O", 0.7969, 0.9027, 0.9694], ["La", 0.4558, 0.526, 0.989], ["Ba", 0.4752, 0.1337, 0.8849], ["O", 0.9519, 0.7422, 0.5746], ["La", 0.9639, 0.5632, 0.2075], ["O", 0.9083, 0.2092, 0.0008], ["O", 0.4047, 0.1811, 0.3614], ["O", 0.6005, 0.4393, 0.339], ["La", 0.9493, 0.736, 0.9836], ["La", 0.3921, 0.8298, 0.9004], ["O", 0.4024, 0.8289, 0.332], ["N", 0.0783, 0.6037, 0.0641], ["Ba", 0.0186, 0.1968, 0.5496], ["O", 0.157, 0.3232, 0.1796], ["O", 0.5813, 0.4329, 0.088], ["O", 0.7021, 0.836, 0.5444], ["O", 0.1067, 0.0736, 0.1071], ["O", 0.875, 0.0972, 0.7422], ["O", 0.6499, 0.9219, 0.2538], ["O", 0.8132, 0.1808, 0.4774], ["O", 0.9174, 0.6866, 0.3428], ["O", 0.5611, 0.9318, 0.8621], ["Ba", 0.6335, 0.8061, 0.0266], ["La", 0.2271, 0.2517, 0.3501], ["O", 0.8258, 0.4237, 0.2351], ["O", 0.8736, 0.0749, 0.1989], ["N", 0.1655, 0.347, 0.5024], ["La", 0.7382, 0.2247, 0.6632], ["La", 0.3004, 0.8895, 0.4925], ["Ba", 0.956, 0.5077, 0.671], ["La", 0.3561, 0.6749, 0.671], ["Ba", 0.5502, 0.5023, 0.5359], ["N", 0.3506, 0.8656, 0.0849], ["O", 0.6875, 0.6888, 0.3324], ["O", 0.2905, 0.4397, 0.9811], ["O", 0.7757, 0.5025, 0.5238], ["Ba", 0.9715, 0.2587, 0.1975], ["O", 0.1394, 0.1828, 0.8016], ["O", 0.0447, 0.8952, 0.9093], ["La", 0.5686, 0.8144, 0.3984], ["La", 0.2285, 0.489, 0.1655], ["O", 0.5004, 0.7263, 0.5615]]}, "run_times": ["r²SCAN and HSE06 on the channel's crystal in our DFT code (4 atoms): 11 s on 16 vCPUs (Intel Xeon).", "melt, quench and vibrations of the glass with PET-MAD, 6 runs (91 atoms): 1,677 to 2,306 s each on 4 vCPUs (AMD EPYC).", "r²SCAN relaxation of the glass in our DFT code, 6 runs (91 atoms): 162 to 432 s each on 16 vCPUs (AMD EPYC).", "levels of the glass in our DFT code, once with HSE06 and twice with dielectric-dependent PBE0, 6 runs (91 atoms): 323 to 631 s each on 16 vCPUs (AMD EPYC, Intel Xeon).", "melt and quench of the insulator on the channel with PET-MAD, 10 runs (268 atoms): 1,029 to 1,307 s each on 16 vCPUs (AMD EPYC, Intel Xeon).", "r²SCAN relaxation of the stack in our DFT code, 10 runs (358 atoms): 549 to 4,227 s each on 16 vCPUs (AMD EPYC, Intel Xeon)."]}